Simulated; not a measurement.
{"formula": "Zr2TiIr3", "space_group": "Imma", "property": "orbital make-up of the electronic states", "method": {"name": "r²SCAN, with Löwdin's projections of the states", "program": "our DFT code", "known_error": "In our tests on 61 crystals, our DFT code and VASP agreed within 0.05 eV on a centre and 1 point on a share nine times in ten, but another choice of orbitals often changes a share by 10 to 60% of itself, and typically moves a centre by 0.1 eV, or by 0.3 for an early metal's d and 0.7 for a metal's p."}, "notes": ["Our DFT code projects the states on free atoms' orbitals, made orthogonal by Löwdin's method, and our own script averages over energy, so counts and shares are approximate.", "A shell's centre is the mean energy of the middle 80% of its filled states, over all its element's atoms, and its marks are the means around their 10% and 90% points. Its count includes its share of the bonds, so a formally empty shell has one too.", "Energies are from the Fermi level, and states are counted down to −12 eV, or −17 for Zr 4d and Ti 3d. A shell may have gaps between its marks, so its centre is a mean and needn't be a level. Weight in a distant band can pull a mark far out, and the centre too.", "Densities of states are of both spins, and are converged to about 5%, except beside narrow peaks and in dips. Those at the Fermi level are averaged over about 0.1 eV, so beside a steep edge they take in its tail.", "The rest of the states lies in shells that aren't named, such as most elements' outer s, or in no orbital, as between the atoms. Most metals' empty p shells aren't projected on, so their neighbours' counts and shares take in part of that weight.", "These states are calculated without spin–orbit coupling, which would split Ir 5d."], "caution": "The crystal's structure or ground state is in some doubt; see the notes after the results.", "structure": {"cell": {"a": 4.344, "b": 7.167, "c": 12.818}, "sites": [["Zr", "4e", 0, 0.25, 0.1783], ["Zr", "4e", 0, 0.25, 0.4845], ["Ti", "4e", 0, 0.25, 0.8376], ["Ir", "4a", 0, 0, 0], ["Ir", "8h", 0, 0.0389, 0.6683]], "relaxed_in": "r²SCAN", "starting_structure": "a calculated one from the Alexandria database"}, "values": {"filled_shells": {"Zr 4d": {"electrons_per_atom": 3.1, "centre_eV": -2.86, "lower_mark_eV": -5.3, "upper_mark_eV": -0.4}, "Ti 3d": {"electrons_per_atom": 2.8, "centre_eV": -2.97, "lower_mark_eV": -5.2, "upper_mark_eV": -0.5}, "Ir 5d": {"electrons_per_atom": 7.9, "centre_eV": -3.35, "lower_mark_eV": -5.0, "upper_mark_eV": -1.7}}, "states_at_the_fermi_level_per_eV_per_atom": 0.43, "mean_states_per_eV_per_atom_in_ranges_from_the_fermi_level": {"−1.5 to 0 eV": 0.55, "−0.3 to 0 eV": 0.58, "0 to 0.3 eV": 0.4, "0 to 1.5 eV": 0.93}, "shares_at_the_fermi_level_percent": {"Zr 4d": 45, "Ir 5d": 23, "Ti 3d": 15, "the rest": 17}, "states_at_the_fermi_level_per_eV_per_atom_of_its_element": {"Zr 4d": 0.57, "Ti 3d": 0.38, "Ir 5d": 0.2}}, "ground_state": {"method": "r²SCAN", "program": "our DFT code", "energy_above_hull_meV_per_atom": 75, "magnetic_order": "antiferromagnetic"}, "notes_on_the_results": {"notes": ["Within 1.5 eV of the Fermi level the density of states, per eV and atom and averaged over about 0.1 eV, is highest (1.43) at +1.35 eV. Within 1.5 eV of the Fermi level it is lowest (0.37) at +0.10 eV.", "The remaining notes are on the crystal's structure and ground state.", "The crystal lies 75 meV per atom above another structure of this formula, one built by analogy with a form of HfZr₂Ir₃, in space group Immm.", "DFT often gives a metal weak moments that the real one lacks, so this one's may not be real."]}, "run_times": {"this_property": ["Our DFT code, r²SCAN single point with density of states (24 atoms, 9×9×9 k-mesh, 16×16×16 k-mesh for the density of states, spin-polarised): 34 min on 16 vCPUs (Intel Xeon)."]}}